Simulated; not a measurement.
{"formula": "TiTa5Ru6", "space_group": "Immm", "property": "optical response and colour of a metal", "method": {"name": "r²SCAN", "program": "dft", "known_error": "In our tests on 21 metals, its reflectance near 633 nm missed the measured one by 4 percentage points in the median, but by 19 to 28 in copper, TiN and AuAl₂, and in an earlier test by 38 in VN."}, "notes": ["The spectrum is that of independent particles, without local fields or spin–orbit coupling. The free electrons' damping isn't calculated, but taken as 0.1 eV. The transitions between bands are smeared by 0.1 eV, and their lifetimes, which would smooth peaks and dips, are left out.", "A reflectance is a flat surface's at normal incidence, and the colour is that of its mirror reflection in daylight. They and ε are means over polarisations. The film is free-standing and has that mean ε, and the sunlight is AM1.5G. The sphere is far smaller than the wavelength, and a value for a range is a mean over photon energy. The dip is the lowest clear local minimum from 390 to 750 nm, and its place is only rough.", "The lowest plasmon is taken as the first energy at which ε₁ rises through zero with an ε₂ under 2, or under 5 if that zero is sharp. The strongest peak of energy loss can lie far higher. Over 8 eV ε₁ often grazes zero, so the plasmon can be many eV wide, and another zero could have counted. Its energy hasn't been tested against measurement."], "structure": {"cell": {"a": 4.322, "b": 6.719, "c": 12.794}, "sites": [["Ti", "2a", 0, 0, 0], ["Ta", "2d", 0.5, 0, 0.5], ["Ta", "4i", 0, 0, 0.3514], ["Ta", "4j", 0.5, 0, 0.1764], ["Ru", "4h", 0, 0.28, 0.5], ["Ru", "8l", 0, 0.232, 0.1671]], "relaxed_in": "r²SCAN", "starting_structure": "a calculated one from the Alexandria database"}, "values": {"unscreened_plasma_energy_of_free_electrons_eV": 3.91, "least_unscreened_plasma_energy_over_polarisations_eV": 3.5, "polarisation_of_plasmon_and_onset": "along b", "lowest_plasmon_eV": 11.38, "interband_onset_eV": null, "reflectance_percent": {"450 nm": 58, "550 nm": 54, "633 nm": 55, "650 nm": 55}, "permittivity_at_633_nm": {"ε1": 8.7, "ε2": 27}, "dip_in_reflectance": {"wavelength_nm": 550, "reflectance_percent": 54}, "interband_ε2": {"0.5 eV": 52, "0.75 eV": 39, "1 eV": 37, "1.25 eV": 35, "1.5 eV": 31, "2 eV": 27, "3 eV": 28, "5 eV": 16}, "colour_CIELAB": {"L*": 79, "a*": 1, "b*": -3, "C*": 3}, "sunlight_absorbed_by_an_opaque_piece_percent": 41, "daylight_through_a_10_nm_film_percent": 16, "width_of_hyperbolic_range_eV": 0.0, "absorption_of_a_small_sphere_in_water_um2_per_um3": {"400 to 700 nm": 8.0, "700 to 1350 nm": 3.9}, "mean_interband_ε2_from_800_to_2500_nm": 37}, "ground_state": {"method": "r²SCAN", "program": "dft", "energy_above_hull_meV_per_atom": 34, "magnetic_order": "none"}, "notes_on_the_results": {"notes": ["The free electrons' plasma energy is 3.91 eV (3.9 along a, 4.3 along b and 3.5 along c). The plasmon is given for light polarised along b, where the crystal conducts best. That polarisation's ε₁ first rises through zero at 0.88 eV, but with an ε₂ of 27 that is too damped to count as a plasmon. The lowest zero that is sharp, or has little loss, is the plasmon at 11.38 eV.", "For light polarised along b, the ε₂ of the transitions between bands is already over 1 at 0.3 eV, the lowest energy that is looked at, so no onset is given. A clear window, in which it stays under 1 just above the plasmon, is looked for only where the plasmon lies under 5 eV.", "At 633 nm, depending on the polarisation, it reflects 56% along a, 52% along b and 57% along c, a contrast of 5 points.", "The absorption of a small sphere of it in water has no strong, clear peak between 0.5 and 5 eV, but rises to 33 μm² per μm³ by 5 eV. The sphere's plasmon needs ε₁ near −3.5 and a small ε₂.", "From 2.90 eV to 3.62 eV, ε₁ is negative for one polarisation and positive for another, and that is the widest of several such stretches. But to count as hyperbolic it has to be larger in size than ε₂ in both, and no such range is 0.05 eV wide. Within that stretch it comes nearest at 3.16 eV, where ε is 0.36 + 25i along a, 4.9 + 26i along b and −2.5 + 25i along c."]}, "run_times": {"this_property": ["r²SCAN single point with independent-particle optics (12 atoms, 320 k-points, 160-point k-mesh for the optics, 206 bands, k·p interpolation between the k-points): 4.7 min on 4 vCPUs (Intel Xeon)."]}}